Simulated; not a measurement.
{"formula": "Cs2Li2SiSe4", "space_group": "P-1", "property": "electric field gradients and quadrupole couplings", "method": {"name": "r²SCAN+rVV10", "program": "dft", "known_error": "In our tests on 74 crystals, 83 quadrupole couplings of various elements lay typically 10% from the measured ones, and within 25% four times in five, though small ones can be far off."}, "notes": ["The gradients are for atoms at rest. Vzz is the tensor's principal value of largest size. A coupling is the size of eQVzz/h, for the isotope's tabulated quadrupole moment Q (Stone, IAEA, INDC(NDS)-0833, 2021). A site's number counts its element's sites in the structure's order.", "The remaining notes are on the crystal's structure and ground state.", "The gap in r²SCAN+rVV10 is typically 20 to 30% too narrow, by our tests."], "caution": "Some of these results are doubtful; see the notes after them.", "values": {"sites": {"Cs1": {"Vzz_1e21_V_per_m2": 3.61, "asymmetry": 0.73, "isotope": "133Cs", "quadrupole_coupling_size_MHz": 0.299, "highest_NQR_line_MHz": 0.06}, "Cs2": {"Vzz_1e21_V_per_m2": 5.75, "asymmetry": 0.87, "isotope": "133Cs", "quadrupole_coupling_size_MHz": 0.477, "highest_NQR_line_MHz": 0.094}, "Li1": {"Vzz_1e21_V_per_m2": -0.058, "asymmetry": 0.77, "Vzz_axis": "at 21° to its shortest bond (to Se)", "isotope": "7Li", "quadrupole_coupling_size_MHz": 0.056, "highest_NQR_line_MHz": 0.031}, "Li2": {"Vzz_1e21_V_per_m2": 0.096, "asymmetry": 0.79, "Vzz_axis": "at 65° to its shortest bond (to Se)", "isotope": "7Li", "quadrupole_coupling_size_MHz": 0.093, "highest_NQR_line_MHz": 0.051}, "Si": {"Vzz_1e21_V_per_m2": -1.75, "asymmetry": 0.52}, "Se1": {"Vzz_1e21_V_per_m2": 26.3, "asymmetry": 0.05}, "Se2": {"Vzz_1e21_V_per_m2": 29.5, "asymmetry": 0.11}, "Se3": {"Vzz_1e21_V_per_m2": 26.5, "asymmetry": 0.18}, "Se4": {"Vzz_1e21_V_per_m2": 27.8, "asymmetry": 0.11}}}, "structure": {"cell": {"a": 7.068, "b": 7.084, "c": 10.889, "alpha": 75.33, "beta": 87.55, "gamma": 86.86}, "sites": [["Cs", "2i", 0.15, 0.4791, 0.2715], ["Cs", "2i", 0.2965, 0.2334, 0.9386], ["Li", "2i", 0.1916, 0.9287, 0.458], ["Li", "2i", 0.4425, 0.2742, 0.5852], ["Si", "2i", 0.3208, 0.8611, 0.733], ["Se", "2i", 0.131, 0.1199, 0.6226], ["Se", "2i", 0.1987, 0.7344, 0.9269], ["Se", "2i", 0.3447, 0.6301, 0.6152], ["Se", "2i", 0.3927, 0.0091, 0.2584]], "relaxed_in": "r²SCAN+rVV10", "starting_structure": "a guess, made by putting other elements into another crystal's structure, and relaxing or resizing it with learned potentials"}, "ground_state": {"method": "r²SCAN+rVV10", "program": "dft", "energy_above_hull_meV_per_atom": 0, "magnetic_order": "none"}, "notes_on_the_results": {"notes": ["Where the asymmetry is near 1, Vzz's sign and axis say little."]}, "run_times": {"this_property": ["r²SCAN+rVV10 single point with electric field gradients (18 atoms, 90 k-points): 42 s on 16 vCPUs (Intel Xeon)."]}}